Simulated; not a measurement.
{"formula": "Tl2Zr(AsO4)2", "space_group": "P-3", "property": "band gap under pressure", "method": {"name": "r²SCAN, from cells of slightly less and more volume with the shape and atoms relaxed, at 0 K", "program": "dft", "known_error": "In our tests of r²SCAN on nine mostly stiff crystals without moments, the gap's dE/d ln V was on average 1.0 eV from the measured one and its dE/dP 7 meV per GPa, though a soft crystal's error per GPa can be many times that."}, "notes": ["The slopes leave out spin–orbit coupling, which can change them.", "The remaining notes are on the crystal's structure and ground state.", "The gap in r²SCAN is typically 20 to 30% too narrow, by our tests.", "With spin–orbit coupling a gap in r²SCAN is usually too narrow, so it needn't be nearer the real one than the gap without."], "caution": "Some of these results are doubtful; see the notes after them.", "values": {"gap_slope_with_pressure_meV_per_GPa": null, "gap_slope_with_log_volume_eV": null, "least_direct_gap_slope_with_log_volume_eV": null, "hydrostatic_bulk_modulus_GPa": 38.4}, "structure": {"cell": {"a": 5.315, "c": 9.58}, "sites": [["Tl", "2d", "1/3", "2/3", 0.3582], ["Zr", "1a", 0, 0, 0], ["As", "2d", "1/3", "2/3", 0.8143], ["O", "2d", "1/3", "2/3", 0.64], ["O", "6g", 0.0604, 0.3449, 0.8728]], "relaxed_in": "r²SCAN", "starting_structure": "a calculated one, made by putting other elements into a structure from the Materials Project or the Crystallography Open Database and relaxing it with the learned potential PET-OMat"}, "ground_state": {"method": "r²SCAN", "program": "dft", "energy_above_hull_meV_per_atom": 18, "band_gap_eV": 4.13, "band_gap_with_spin_orbit_eV": 3.98, "magnetic_order": "none"}, "notes_on_the_results": {"notes": ["With 2% less and more volume (steps of 0.02 in ln V), and the shape and atoms relaxed, the pressure changes by +0.79 and −0.74 GPa, which is a bulk modulus of 38.4 GPa. Each 1% of volume changes a by 0.50% and c by 0.00%.", "The r²SCAN gap changes by −50 meV when squeezed and by +42 meV when stretched. Those make no single slope. The squeezed side alone gives a dE/d ln V of 2.51 eV and the stretched side 2.10, and neither counts as a result.", "The least direct gap changes by −34 meV when squeezed and by +25 meV when stretched. Those make no single slope. The squeezed side alone gives a dE/d ln V of 1.69 eV and the stretched side 1.25, and neither counts as a result."]}, "run_times": {"this_property": ["r²SCAN relaxation in a fixed cell, 5 runs (13 atoms, 196 k-points): from 4 s (1 step) to 23 s (5 steps) on 16 vCPUs, summing to 71 s.", "r²SCAN single point with band energies, 3 runs (13 atoms, 48 k-points, bands at 41 k-points): 14 to 15 s each on 4 vCPUs (Intel Xeon), summing to 44 s.", "Together these used 22 vCPU-minutes."]}}